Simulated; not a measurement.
{"formula": "TiW(PO4)3", "space_group": "R3c", "property": "orbital make-up of the electronic states", "method": {"name": "r²SCAN+U (U = 1.4 eV on Ti and 3 eV on W), with Löwdin's projections of the states", "program": "our DFT code", "known_error": "In our tests on eleven compounds of Cr to Ni, VASP's U, which acts on other orbitals than our DFT code's, gave the d states 1 to 9 points more of the valence edge, in one made the lowest empty state another band's, and moved the d states' centre up by up to 0.4 eV and the anion's p down by up to 0.6 in the five where those were compared, while another choice of orbitals often changes a share by 10 to 60% of itself."}, "notes": ["Our DFT code projects the states on free atoms' orbitals, made orthogonal by Löwdin's method, and our own script averages over energy, so counts and shares are approximate.", "A shell's centre is the mean energy of the middle 80% of its filled states, over all its element's atoms, and its marks are the means around their 10% and 90% points. Its count includes its share of the bonds, so a formally empty shell has one too.", "What a shell has below the lowest energy that is counted, as in the 2s bands of N, O and F, is left out, so its count can be short.", "Energies are from the valence-band top, and states are counted down to −12 eV. A shell may have gaps between its marks, so its centre is a mean and needn't be a level. Weight in a distant band can pull a mark far out, and the centre too.", "The U lowers the filled states of the shell that it acts on and raises the empty ones, so these figures depend on its size.", "The shares of the highest filled and the lowest empty state are means over any states that are degenerate with them. Those within 0.3 eV can differ, since a flatter band nearby can outweigh that state.", "The rest of the states lies in shells that aren't named, such as most elements' outer s, or in no orbital, as between the atoms. Most metals' empty p shells aren't projected on, so their neighbours' counts and shares take in part of that weight.", "These states are calculated without spin–orbit coupling, which would split W 5d.", "The remaining notes are on the crystal's structure and ground state.", "The gap in r²SCAN+U may be too narrow, but a U on Mo or W can also open a gap in a crystal that is really a metal.", "The magnetic orders were compared without spin–orbit coupling, which is strong on W, and can change which is lowest.", "r²SCAN+U can choose the wrong magnetic order, or give one to a crystal that really has none.", "A U can give moments to a compound with one d electron that really has none, as it does the metal SrVO₃, and VO₂, whose ions really pair."], "caution": "The crystal's structure or ground state is in some doubt; see the notes after the results.", "values": {"filled_shells": {"Ti 3d": {"electrons_per_atom": 1.9, "centre_eV": -5.46, "lower_mark_eV": -8.6, "upper_mark_eV": -2.8}, "W 5d": {"electrons_per_atom": 3.2, "centre_eV": -5.6, "lower_mark_eV": -9.9, "upper_mark_eV": -0.4}, "P 3p": {"electrons_per_atom": 1.0, "centre_eV": -6.83, "lower_mark_eV": -8.5, "upper_mark_eV": -3.7}, "O 2p": {"electrons_per_atom": 5.0, "centre_eV": -4.57, "lower_mark_eV": -8.4, "upper_mark_eV": -2.1}}, "shares_within_0.3_eV_of_the_valence_band_top_percent": {"W 5d": 49, "O 2p": 43, "P 3p": 2, "Ti 3d": 1, "the rest": 4}, "shares_within_0.3_eV_of_the_conduction_band_bottom_percent": {"W 5d": 49, "Ti 3d": 24, "O 2p": 18, "P 3p": 5, "the rest": 5}, "shares_of_the_highest_filled_state_percent": {"W 5d": 49, "O 2p": 45, "P 3p": 2, "Ti 3d": 1, "the rest": 4}, "shares_of_the_lowest_empty_state_percent": {"W 5d": 52, "Ti 3d": 22, "O 2p": 16, "P 3p": 5, "the rest": 5}}, "structure": {"cell": {"a": 8.646, "c": 21.452}, "sites": [["Ti", "6a", 0, 0, 0.0001], ["W", "6a", 0, 0, 0.2197], ["P", "18b", 0.0035, 0.2866, 0.1098], ["O", "18b", 0.0223, 0.1931, 0.0533], ["O", "18b", 0.0278, 0.1967, 0.7716], ["O", "18b", 0.1568, 0.4665, 0.8363], ["O", "18b", 0.1662, 0.4708, 0.1163]], "relaxed_in": "r²SCAN+U (U = 1.4 eV on Ti and 3 eV on W)", "starting_structure": "a calculated one from the Materials Project"}, "ground_state": {"method": "r²SCAN+U", "program": "our DFT code", "energy_above_hull_meV_per_atom": 7, "magnetic_order": "antiferromagnetic"}, "notes_on_the_results": {"notes": ["The remaining notes are on the crystal's structure and ground state.", "The electrons with a U may settle in several states, and this is the lowest that a search found in this cell."]}, "run_times": {"this_property": ["Our DFT code, r²SCAN+U single point with density of states (34 atoms, 4×4×4 k-mesh, 8×8×8 k-mesh for the density of states, spin-polarised): 3.5 min on 16 vCPUs (AMD EPYC)."]}}